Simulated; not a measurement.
{"formula": "Ti2Nb5", "space_group": "I4/mmm", "property": "altermagnetism and spin splitting", "method": {"name": "r²SCAN", "program": "dft", "known_error": "Its classing of a given order agreed with a second analysis for all 137 antiferromagnets in our tests, so it is as sure as the calculated order and structure."}, "notes": ["In the calculated order, spins are opposed in half of the Ti–Ti pairs at 2.89 Å and in all at 3.30 Å. The real crystal's pattern can be another.", "The remaining notes are on the crystal's structure and ground state.", "r²SCAN can give a metal moments that are too large, or that the real one lacks, and can choose the wrong order."], "caution": "The crystal's structure or ground state is in some doubt; see the notes after the results.", "values": {"is_altermagnet": false, "largest_spin_moment_within_a_sphere_μB": 0.71}, "structure": {"cell": {"a": 3.3, "c": 22.97}, "sites": [["Ti", "4e", 0, 0, 0.287], ["Nb", "2a", 0, 0, 0], ["Nb", "4e", 0, 0, 0.1425], ["Nb", "4e", 0, 0, 0.4275]], "relaxed_in": "r²SCAN", "starting_structure": "a calculated one from the Alexandria database"}, "ground_state": {"method": "r²SCAN", "program": "dft", "energy_above_hull_meV_per_atom": 29, "magnetic_order": "antiferromagnetic"}, "notes_on_the_results": {"notes": ["It isn't an altermagnet, since a translation takes one spin's atoms to the other's, which makes the two spins' bands the same at every k-point. None of the orders that were searched is one.", "The remaining notes are on the crystal's structure and ground state.", "In its magnetic order, a distortion strains the crystal by up to 1.3%, which is averaged out in the structure that is given."]}}